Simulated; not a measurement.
{"formula": "Y2CoIn", "space_group": "P4/mmm", "property": "magnetic ground state among collinear orders", "method": {"name": "r²SCAN", "program": "dft", "known_error": "On metals of V to Ni other than oxides and halides in our tests, it told rightly whether a magnet has a net moment or is an antiferromagnet in 82 of 96, made strong magnets' net moments 14% too large on average, and gave moments to 13 of 22 that have no magnetic order. Its competing phases and elements may have used any of our builds. Put on one zero, their energies agreed within 0.13 meV per atom in nine of ten, but about one magnetic run in fifty ended in another state."}, "notes": ["The moments are spins alone, and a site's is that within a sphere whose radius is about 0.4 of its atom's shortest bond.", "Moments that are too large can reverse the polarisation's sign, as they do in iron.", "r²SCAN puts the magnetic metals Cr, Fe and Co too low in energy beside many of their compounds, so one that has been made can seem unstable, most of all where that element is among its competing phases.", "In our tests r²SCAN made most magnetic metals' net moments too large, a few by over half. A weak moment can be several times too large, and even a large one may not be real."], "caution": "Some of these results are doubtful; see the notes after them.", "values": {"magnetic_order": "ferromagnetic", "kind_of_order_is_decided_in_this_method": true, "net_moment_μB_per_formula_unit": 1.01, "magnetisation_T": 0.13, "site_moments_μB": {"Y": -0.14, "Co": 1.67, "In": 0.04}, "spin_polarisation_at_fermi_level_percent": -3, "list_of_orders": [{"order": "parallel spins", "energy_meV_per_magnetic_atom": 0}, {"order": "spins opposed in none of the Co–Co pairs at 3.51 Å, none at 4.97 Å and all at 7.52 Å", "energy_meV_per_magnetic_atom": 9.7}, {"order": "spins opposed in 1/4 of the Co–Co pairs at 3.51 Å, half at 4.97 Å and all at 7.52 Å", "energy_meV_per_magnetic_atom": 73}, {"order": "spins opposed in half of the Co–Co pairs at 3.51 Å, all at 4.97 Å and all at 7.52 Å", "energy_meV_per_magnetic_atom": 107}, {"order": "spins opposed in all of the Co–Co pairs at 3.51 Å, none at 4.97 Å and all at 7.52 Å", "energy_meV_per_magnetic_atom": 164}]}, "structure": {"cell": {"a": 3.518, "c": 7.503}, "sites": [["Y", "2g", 0, 0, 0.2182], ["Co", "1c", 0.5, 0.5, 0], ["In", "1d", 0.5, 0.5, 0.5]], "relaxed_in": "r²SCAN", "starting_structure": "a calculated one from the Alexandria database"}, "ground_state": {"method": "r²SCAN", "program": "dft", "energy_above_hull_meV_per_atom": 25}, "notes_on_the_results": {"notes": ["By their coarse meshes of k-points, the list's energies can be several meV off.", "The polarisation is averaged over about 0.1 eV, and is negative since it favours the minority spin.", "This is the lowest state found from nine collinear starts. The list's distances and energies, per Co, are from rougher runs with fewer k-points, on the structure relaxed from parallel spins. With the two compared states relaxed and with the full k-points, the best other state lies 4.3 meV per Co higher. The list leaves out further states, from +111 up."]}}